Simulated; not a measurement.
{"formula": "CsCrF3", "space_group": "I4/mcm", "property": "refractive index and optical absorption", "method": {"name": "r²SCAN+U by independent particles, moved to HSE06's gap, without excitons, local fields, phonons or spin–orbit coupling", "program": "dft", "known_error": "We have no test on magnets, and in our tests on 54 other crystals with direct gaps over 1.2 eV, it missed the refractive index measured below the gap by 3% on average."}, "notes": ["In a magnet one shift for all transitions is crude, and those within an ion's own shell, which colour many such crystals, are missing.", "The onsets share the error of HSE06's gap. In our tests on 44 magnetic insulators of 3d metals, HSE06 missed the measured gap, mostly an edge of absorption, by 0.7 eV on average, and was usually too wide.", "The remaining notes are on the crystal's structure and ground state.", "In our tests on five chlorides and bromides, the gap in r²SCAN with a U was up to 1.5 eV too narrow. We have tested no fluoride, whose gap may be several eV too narrow.", "r²SCAN+U can choose the wrong magnetic order, or give one to a crystal that really has none."], "caution": "The crystal's structure or ground state is in some doubt; see the notes after the results.", "values": {"refractive_index_at_long_wavelengths": 1.58, "electronic_permittivity": 2.49, "refractive_index_at_589_nm": 1.59, "refractive_index_at_589_nm_by_polarisation": {"across c": 1.61, "along c": 1.56}, "birefringence_at_long_wavelengths": 0.035, "birefringence_at_589_nm": 0.044, "abbe_number": 48, "onset_of_direct_absorption_at_1_per_μm_eV": 4.42, "onset_above_band_gap_eV": 0.04, "onset_of_direct_absorption_at_10_per_μm_eV": 4.63, "direct_absorption_at_589_nm_per_μm": 0, "efficiency_of_an_ideal_solar_cell_0.5_μm_thick_by_direct_absorption_percent": 0.0}, "structure": {"cell": {"a": 6.456, "c": 8.098}, "sites": [["Cs", "4a", 0, 0, 0.25], ["Cr", "4d", 0, 0.5, 0], ["F", "4b", 0, 0.5, 0.25], ["F", "8h", 0.215, 0.715, 0]], "relaxed_in": "r²SCAN+U (U = 1 eV on Cr)", "starting_structure": "a calculated one from the Alexandria database"}, "ground_state": {"method": "r²SCAN+U", "program": "dft", "energy_above_hull_meV_per_atom": 41, "magnetic_order": "antiferromagnetic"}, "notes_on_the_results": {"notes": ["Every transition is moved up by 1.81 eV, which makes the least direct gap 4.41 eV, as in HSE06. The band gap in HSE06 is 4.38 eV, and without phonons nothing is absorbed between the two.", "The transition across r²SCAN+U's least direct gap is forbidden or nearly so: its Kane energy 2|p|²/m is under 0.01 eV. No transition at that point up to 3.0 eV higher has a mean Kane energy of 1 eV.", "Some polarisation reaches 1 per μm at 4.41 eV, and at 4.74 eV all of them do, a spread of 0.33 eV. By axis, it is first reached at 4.41 eV across c and 4.74 eV along c.", "Up to 11 eV, the mean ε₂, smoothed by 0.1 eV, has peaks of 1.4 at 4.8 eV and 0.57 at 7.5 eV.", "The remaining notes are on the crystal's structure and ground state.", "The lowest calculated mixture of competing phases rests on the fitted energy of Cr, with which that metal's compounds are usually off by 0.1 eV for each of its atoms, and seldom by over 0.3. Alloys and other metal-rich compounds of Cr are left out in r²SCAN+U, and one of them might lower the mixture."]}, "run_times": {"this_property": ["HSE06 single point with band energies (20 atoms, 32 k-points, bands at 1 k-point, spin-polarised): 23 s on 16 vCPUs (Intel Xeon).", "r²SCAN+U single point with independent-particle optics (20 atoms, 108 k-points, 177 bands, k·p interpolation between the k-points, spin-polarised): 48 s on 16 vCPUs (Intel Xeon).", "r²SCAN+U single point with independent-particle optics (20 atoms, 108 k-points, 1 k-point for the optics, 54 empty bands, spin-polarised): 33 s on 16 vCPUs (Intel Xeon).", "Together these used 28 vCPU-minutes."]}}